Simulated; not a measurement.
{"property": "adsorption energy", "adsorbate": "H", "adsorbate_name": "hydrogen atom", "adsorbate_formula": "H", "surface": "bare θ-TaN(0001), ending in Ta", "series": ["Adsorption of single atoms on bare θ-TaN(0001), ending in Ta, changing the element", "Adsorption of H on the bare close-packed faces of TiN, TaN and WC, changing the compound"], "definition": "The energy of the slab with one adsorbate, less those of the relaxed clean slab and the free adsorbate, so that a negative one means binding. It has no zero-point, thermal or spin–orbit term.", "method": "Plane-wave PAW DFT, with a dipole correction and Gaussian smearing of 0.2 eV, extrapolated to none. r²SCAN+rVV10 relaxed the slabs at a cutoff of 570 eV with a shifted 2×2 mesh, and their energies are single points with a shifted 3×3 mesh. rev-vdW-DF2, vdW-DF2 and RPBE each relaxed the lowest structure and its references again, with no search of its own (so a looser form may be lower in it) and with the slab scaled to its own lattice, at 510 eV (570 for vdW-DF2). The free adsorbate is in a box, at Γ with 0.01 eV of smearing. The DFT code's cutoffs are the middle of a smooth edge, and its single points have its search for lower electronic states. The slab's runs have no spin, and that with the adsorbate was tested for a magnetic state.", "slab": "The slab was cut from the bulk crystal, with 7 atomic layers, and Ta outermost on both sides. The lowest 3 are held at the bulk's places. Its cell has 48 Ta and 36 N, and one adsorbate on one side, which is 1.12 per nm².", "search": "The learned potential PET-MAD with D3 and another learned potential proposed poses from 128 starts and 8 further moves. DFT took a few steps in 3 trials, and went on to relax 2. The search didn't look for reactions with the surface or for sites beneath it, which may lie lower. Starts were put in contact, so a barrier may lie between the gas and a structure here.", "known_errors": "Against 5 measured energies of small molecules on RuO₂, IrO₂ and TiN, r²SCAN+rVV10 failed our check. It missed them by 0.47 eV on average (41% of their mean), mostly binding too strongly. The other methods' errors in the energies were 31% in rev-vdW-DF2, 17% in vdW-DF2 and 36% in RPBE. Against the RPA on its own structures, on Cu, Ru, Mo and TiN, r²SCAN+rVV10 bound molecules more strongly by 0.42 eV on average (44%, in 38 cases), and atoms and radicals by 0.45 eV (12%, in 17). rev-vdW-DF2 did so by 21% and 13%. In 70 random cases, two searches that were at least as thorough as this one differed by over 0.05 eV in five (by up to 1.2 eV, or about 50%), and in a sixth only one of them found a minimum with the molecule whole. So a lower structure is missed in a few per cent or more. In 25 cases, 1.3 to 2 times the area moved the energy by 0.02 eV on average (1%), and 0.19 at most. On ten metallic faces two more held layers moved CO's and O's energies by 0.06 eV on average (2%), and by 0.13 at most.", "notes": ["θ-TaN has the structure of WC, and isn't the usual hexagonal phase, ε. Barrier films are mostly cubic or amorphous.", "The energies here count from a higher, metastable form."], "adsorption_energy_eV": {"r²SCAN+rVV10": -3.8, "rev-vdW-DF2": -3.73, "vdW-DF2": -3.54, "RPBE": -3.48}, "agreement": "The 4 functionals agree on the sign. They span 0.32 eV, or 8% of r²SCAN+rVV10's value.", "the_same_from_half_of_H2_eV": {"r²SCAN+rVV10": -1.47, "rev-vdW-DF2": -1.3, "vdW-DF2": -1.09, "RPBE": -1.19}, "in_r²SCAN+rVV10": {"geometry": {"about": "A bond here is a distance within 0.4 Å of the sum of two covalent radii, or 0.3 Å with H.", "binding": "It is bonded to 3 Ta of the surface, in a hollow with no atom of the next layer beneath it.", "bonds_to_the_surface": {"adsorbate H to surface Ta (which had 3 N among its neighbours)": {"ang": [1.99, 1.99, 1.99], "bond_index_ICOBI": [0.26, 0.26, 0.26]}}, "height_of_its_lowest_H_over_the_outermost_Ta_ang": 1.06, "largest_move_in_the_slab_but_for_H_ang": {"Ta": 0.02}, "shortest_distance_to_its_periodic_images_ang": 10.15}, "parts_of_the_energy_eV": {"straining_the_slab": 0.01, "joining_the_two_in_those_shapes": -3.81}, "rVV10's_term_within_the_whole_eV": -0.04, "bader_charges_e": {"net_on_the_adsorbate's_atoms": -0.67, "at_its_closest_bonds_before_and_after": {"surface Ta (which had 3 N among its neighbours)": [0.79, 1.0]}}, "work_function_clean_and_covered_eV": [5.23, 5.21], "d_band_centre_of_the_clean_site_from_the_fermi_level_eV": {"Ta": 1.42}, "moments_muB": {"free_adsorbate": 1.0, "clean_slab": 0.0, "slab_with_the_adsorbate": 0.0, "of_which_on_the_adsorbate_by_hirshfeld": 0.0}, "vibrations": {"about": "Harmonic and unscaled. The slab is fixed. Modes against the surface are rough, and those under 100 cm⁻¹ aren't listed.", "adsorbed_per_cm": [1148, 1144, 1097], "change_of_zero_point_energy_on_adsorption_eV": 0.21}, "other_relaxed_structures": [{"binding": "It is bonded to 3 Ta of the surface, in a hollow with an atom of the next layer beneath it.", "closest_bonds": ["adsorbate H to surface Ta (which had 3 N among its neighbours), 2.03 Å", "adsorbate H to surface Ta (which had 3 N among its neighbours), 2.04 Å"], "energy_from_the_same_zero_eV": -3.72}], "structure": {"about": "In Å, from the slab's nearest atom, with z along the outward normal.", "cell_ang": [[10.15, 0.0, 0.0], [-5.075, 8.79, 0.0], [0.0, 0.0, 26.0]], "adsorbate": ["H -0.84 -1.46 1.06"], "nearest_atoms_of_the_slab": ["Ta 0.00 0.00 0.00", "Ta -2.54 -1.46 0.00", "Ta 0.00 -2.93 0.00", "N -1.69 -2.93 -1.46", "N -1.69 0.00 -1.46", "N 0.85 -1.46 -1.46", "Ta -2.55 1.48 0.00", "Ta -2.54 -4.41 0.00", "Ta 2.55 -1.46 0.00", "N -4.23 -1.46 -1.46"]}}, "as_the_other_functionals_relaxed_it": {"rev-vdW-DF2": {"lattice_longer_by_percent": 0.3, "bond_from_its_H_to_Ta_ang": 2.0}, "vdW-DF2": {"lattice_longer_by_percent": 2.7, "bond_from_its_H_to_Ta_ang": 2.03}, "RPBE": {"lattice_longer_by_percent": 1.2, "bond_from_its_H_to_Ta_ang": 2.02}}, "orbital_levels_from_the_vacuum_eV": {"about": "An empty level within 1.2 eV of the vacuum is left out.", "r²SCAN+rVV10": {"free_adsorbate": {"highest_filled": -7.98}}}, "runs_below": "They are those on the slab with its adsorbate, and any that ran out of memory. The references' had like inputs, and are left out with their warnings. The first steps were stopped after six on purpose, which the DFT code can call a failure.", "run_times": ["relaxations with a learned potential, and not DFT (85 atoms): 7 s on one shared H100.", "search for poses with the learned potential PET-MAD-S 1.6.0 and D3 (85 atoms): 271 s on 16 vCPUs (AMD EPYC).", "r²SCAN+rVV10 first steps from several poses in the DFT code (85 atoms): 372 s on 8 vCPUs (AMD EPYC).", "r²SCAN+rVV10 forces at displaced structures, for vibrations, in the DFT code (85 atoms): 418 s on 8 vCPUs (AMD EPYC).", "r²SCAN+rVV10 single point (85 atoms): 6,208 s on 16 vCPUs (AMD EPYC).", "r²SCAN+rVV10 single point (85 atoms): 505 s on 8 vCPUs (AMD EPYC).", "run in the DFT code that needed more memory: 405 s on 8 vCPUs (AMD EPYC).", "rev-vdW-DF2 relaxation (85 atoms): 78 s on 8 vCPUs (AMD EPYC).", "rev-vdW-DF2 single point (85 atoms): 88 s on 8 vCPUs (AMD EPYC).", "vdW-DF2 relaxation (85 atoms): 102 s on 8 vCPUs (AMD EPYC).", "vdW-DF2 single point (85 atoms): 131 s on 8 vCPUs (AMD EPYC).", "RPBE relaxation (85 atoms): 68 s on 8 vCPUs (AMD EPYC).", "RPBE single point (85 atoms): 89 s on 8 vCPUs (AMD EPYC)."]}